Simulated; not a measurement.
{"formula": "MgGa2GeN4", "space_group": "I-42m", "property": "electronic permittivity and Born charges", "method": {"name": "HSE06 perturbation theory, with the ions held, on the structure from r²SCAN", "program": "dft", "known_error": "In our tests of HSE06 on 19 crystals without moments, the electronic permittivity was typically 2% from the measured one, and at worst 35% too low."}, "notes": ["The indices and the reflectance, at normal incidence, hold well below the gap and above the vibrations, and the polarisability is by Clausius and Mossotti's relation. A single permittivity is a mean over directions, and the single index and the reflectance follow from the mean electronic permittivity. The principal indices are listed lowest first, and the birefringence is their spread.", "Tensors have x along a and y in the plane of a and b, and a Born tensor is that of the atom at its site's listed position, with a row for each direction of the field.", "The structure's stability wasn't tested in HSE06.", "The remaining notes are on the crystal's structure and ground state.", "The gap in r²SCAN is typically 20 to 30% too narrow, by our tests."], "structure": {"cell": {"a": 4.574, "c": 8.815}, "sites": [["Mg", "2a", 0, 0, 0], ["Ga", "4d", 0, 0.5, 0.25], ["Ge", "2b", 0, 0, 0.5], ["N", "8i", 0.2319, 0.2319, 0.3742]], "relaxed_in": "r²SCAN", "starting_structure": "a calculated one from the Alexandria database"}, "values": {"electronic_permittivity": 4.89, "refractive_index": 2.21, "principal_refractive_indices": [2.202, 2.202, 2.23], "birefringence": 0.028, "reflectance_below_the_gap": 0.142, "electronic_polarisability_Å3_per_formula_unit": 12.4, "electronic_permittivity_tensor": [[4.85, 0, 0], [0, 4.85, 0], [0, 0, 4.97]], "born_charges_e": [{"site": "Mg", "mean": 1.92, "tensor": [[1.95, 0, 0], [0, 1.95, 0], [0, 0, 1.86]]}, {"site": "Ga", "mean": 2.69, "tensor": [[2.76, 0.26, 0], [-0.26, 2.76, 0], [0, 0, 2.54]]}, {"site": "Ge", "mean": 3.09, "tensor": [[2.83, 0, 0], [0, 2.83, 0], [0, 0, 3.61]]}, {"site": "N", "mean": -2.6, "tensor": [[-2.58, 0.15, 0.31], [0.15, -2.58, 0.31], [0.27, 0.27, -2.64]]}]}, "ground_state": {"method": "r²SCAN", "program": "dft", "energy_above_hull_meV_per_atom": 24, "magnetic_order": "none"}, "run_times": {"this_property": ["HSE06 single point (8 atoms, 75 k-points): 10 s on 16 vCPUs (AMD EPYC).", "HSE06 DFPT permittivity and Born charges with their ground state, 2 runs (8 atoms): 3.5 min (75 k-points) and 7.6 min (6×6×6 k-mesh, 6×6×6 k-mesh for the field's response in a reduced basis, 10×10×10 k-mesh for the sum of the electric susceptibility, 3×3×3 k-mesh for the exact exchange in that response) on 16 vCPUs (AMD EPYC).", "Together these used 3.0 vCPU-hours."]}}